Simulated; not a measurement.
{"reaction": "[Au(H₂O)₂]⁺ + C₂H₂N₃⁻ ⇌ [Au(C₂H₃N₃)(OH)] + H₂O", "what": "Binding of C₂H₂N₃⁻, to give Au(I) with 1 × 1,2,4-triazole, at a net charge of 0", "ligand": {"name": "1,2,4-triazole", "as_a_neutral_molecule": "C₂H₃N₃", "SMILES_without_its_movable_protons,_and_with_its_donors_numbered": "c1[n:3]c[n-:1][n:2]1"}, "about": "An equilibrium in water at 25 °C and infinite dilution, of the sort that decides what wet etches, cleans and polishes dissolve and keep in solution. A complex here has one central atom, and is given in its lowest form found, with whatever number of bound waters that has. Ions and ligands are crossed to fill series, so many of these species would really precipitate, polymerise or react further, or form too slowly to be seen, and none of that is considered.", "series": ["Binding of C₂H₂N₃⁻, to give M(I) with 1 × 1,2,4-triazole, at a net charge of 0", "Binding of L, with a charge of −1, to give Au(I) with 1 × L, at a net charge of 0", "Binding of C₂H₂N₃⁻, to give Au(I) with n × 1,2,4-triazole, at a net charge of +1 − n"], "method": {"solvent": "There are two models of the water, both inside a continuum. The fuller one gives each solute 12 explicit outer waters, beyond any that are bound to its centre. The other has no outer waters. The continuum has no hydrogen bonds, and hydrates small or highly charged ions too weakly, so without outer waters a reaction that neutralises charge is often too favourable by many powers of ten.", "structures": "The learned potential OrbMol-v2, with a cheap continuum and corrections from DFT, searched the number of bound waters, the donors, the protons' places, the shape and the conformation. The lowest forms were then relaxed in B3LYP-D4 by PySCF, in C-PCM water with SMD's radii, with def2-SVP on H to F, def2-TZVP on heavier atoms (less the main groups' f functions), and diffuse functions on N, chalcogens and halogens. They were ranked by their free energy in ωB97M-V, the main method, less 8 kJ/mol for each bound water, which is our estimate of its gain from outer waters. The lowest was given outer waters, as were any close second and any likely form with one or two more bound waters, which may last only among outer ones. The lowest of those was then taken, by that method and the potential's vibrations, or by DFT's own where those were in doubt. It's used in every method. The model with no outer waters uses the form from which that cluster was begun, which needn't be its own lowest. Except under its clusters, a species is described below as it is with no outer waters.", "outer_waters": "The learned potential searched about 250 arrangements of the outer waters on that form, and B3LYP-D4 relaxed the whole of the likeliest cluster in which the solute keeps its protons and ligands. Its vibrations are from one-sided differences of DFT's forces, less the potential's estimate of their anharmonic error. A solute X has the chemical potential of X(H₂O)₁₂, less that of (H₂O)₁₂ at a twelfth of the liquid's concentration. One minimum so stands for the liquid's many arrangements. Bound waters may come off as it relaxes, which leaves more than 12 outer ones, and those further ones are subtracted at water's own chemical potential. The solute's conformation isn't searched again among the waters, so it may keep an inner hydrogen bond that they would really open. A free ligand, or an ion with only water's ligands, usually has the mean of two or three independent searches. Any CCSD(T) value with outer waters is ωB97M-V's, plus what CCSD(T) changes in the reaction without them, in which each proton is for this counted as H₃O⁺ less H₂O. There is none if a species has another form among the waters.", "free_energies": "All methods share the terms for nuclear motion: a rigid rotor with B3LYP-D4's unscaled harmonic vibrations, from differences of its forces, with Grimme's free-rotor entropy for modes under about 100 cm⁻¹. Small imaginary wavenumbers, which waters' nearly free turns often give, count as real. The terms include the spin's multiplicity and the symmetry number, which for a complex and its clusters is that of its donors on the nearest ideal polyhedron, halved if it's chiral and its ligand isn't. A linear complex has the whole molecule's, if that is larger. Other forms, conformers and orbital degeneracy aren't counted. Solutes are at 1 mol/L, and water is the pure liquid.", "energies": "Final energies are single points by PySCF, in the def2-TZVPD basis with density fitting, in SMD's continuum of water at 25 °C, with SMD18's radii for Br and I and at least 2 Å for each metal. Elements past Kr have def2's scalar-relativistic core potentials, and there is no other relativity, no spin–orbit coupling and no counterpoise correction. The second continuum is C-PCM, with 1.2 times the van der Waals radii (1.32 Å for H, and at least 2.4 Å for metals) and no surface tensions. The values in a vacuum are on the same structures. There most ions with two or more negative charges don't bind their last electrons, which only the basis holds in. CCSD(T) is a composite estimate of its basis limit in a vacuum, with ωB97M-V's solvation energy added: Hartree–Fock in quadruple zeta, MP2's correlation extrapolated from triple and quadruple zeta (both by PySCF), and Psi4's DLPNO-CCSD(T) less its local MP2 in triple zeta, with its normal cut-offs, but for a tight one on pairs and looser ones on triples. The bases are jun-cc-pV(n+d)Z for H, B to F and Al to Cl, cc-pwCVnZ for the d block, and aug-cc-pwCVnZ less its highest diffuse shell for the heavier p block, with core potentials from Cu on. The d block's outer cores and the heavier p block's d shells are correlated, and other cores are frozen. On 14 small reactions of ours, the local approximation was 0.014 eV (0.6% of their mean size) from canonical CCSD(T) on average, and at most 0.04 eV (3%), and bound every complex a little too weakly.", "water": "With outer waters, a water molecule's chemical potential is the step from (H₂O)₁₂ to (H₂O)₁₃, by the means of about 16 searches of each. Without them, it's that of one molecule in the continuum, at 55.34 mol/L.", "properties": "Charges, spins and Wiberg's bond orders are of ωB97M-V's orbitals in SMD, in intrinsic atomic orbitals that are built on the free atoms' Hartree–Fock orbitals. The frontier levels are that calculation's too, where the lowest empty one is often a diffuse state, and the dipole is about the centre of mass.", "tests": "Of 464 species that were searched again with twice the starts, 13 came out over 14 kJ/mol lower with outer waters, which is 2.5 powers of ten in a constant, and 13 as much higher. The largest fall was 25 kJ/mol. Of 925 searches of outer waters on ions that had several, 1 ended over 25 kJ/mol above their middle one, or the lower of two. Such a stray is left out, but wouldn't be noticed in a complex with a ligand, which nearly always has only one. In 189 reactions with no outer waters, ωB97M-V/def2-QZVPPD was 2.9 kJ/mol from the main method on average (4.2% of their free energies' mean size). In 189 reactions with no outer waters, ωB97M-V by Psi4 was 0.9 kJ/mol from the main method on average (1.3% of their free energies' mean size).", "runs": "The runs below include those on rival forms, whose warnings needn't apply to the forms that are used."}, "results": [{"model": "with 12 outer waters", "equation": "[Au(H₂O)₂]⁺ + C₂H₂N₃⁻ ⇌ [Au(C₂H₃N₃)(OH)] + H₂O", "known_error": "Against 553 binding constants that were measured, or follow from measured constants, ωB97M-V's values with 12 outer waters were 2.5 powers of ten off on average (50% of their mean size), with a mean error of +1.8. The other methods' average misses were: PBE0-D3(BJ) 3.3, r²SCAN-D4 2.9, CCSD(T) 2.5 (on 131). Between like-charged cases that differ only in the ion or the ligand, the 2741 changes were off by 67% of their measured mean size, and 92% of the 1754 of a power of ten or more had the right sign. Within one oxidation state, the 2708 changes were off by 67% of their measured mean size, and 92% of the 1736 of a power of ten or more had the right sign. The check of ωB97M-V, whose marks were 2 powers of ten, 50% and 85%, was missed. For the 270 with a ligand that we class, like this one, as binding by one donor, the mean error was +0.3, with a standard deviation of 1.9. For the 47 with this case's charges, the mean error was +0.0, with a standard deviation of 2.1. Too few have this ion or this ligand to give an error for those.", "scatter": "Independent searches of one solute's outer waters scatter by about 6 kJ/mol, which here is a standard deviation of about 1.3 in the value.", "log₁₀ K of binding": {"ωB97M-V": 12.6, "PBE0-D3(BJ)": 13.2, "r²SCAN-D4": 13.0, "CCSD(T)": 15.0}, "agreement": "The 4 methods agree in sign, and span 2.4, or 19% of ωB97M-V's value. They share the structures and the model of the water, whose errors aren't in that spread."}, {"model": "with no outer waters", "equation": "[Au(H₂O)₂]⁺ + C₂H₂N₃⁻ ⇌ [Au(C₂H₃N₃)(OH)] + H₂O", "known_error": "Against 553 binding constants that were measured, or follow from measured constants, ωB97M-V's values with no outer waters were 9.3 powers of ten off on average (185% of their mean size), with a mean error of +9.3. The other methods' average misses were: PBE0-D3(BJ) 10.0, r²SCAN-D4 10.1, LC-ωPBE-D3(BJ) 10.4, CCSD(T) 9.1 (on 188). Between like-charged cases that differ only in the ion or the ligand, the 2741 changes were off by 121% of their measured mean size, and 93% of the 1754 of a power of ten or more had the right sign. Within one oxidation state, the 2708 changes were off by 120% of their measured mean size, and 93% of the 1736 of a power of ten or more had the right sign. The check of ωB97M-V, whose marks were 2 powers of ten, 50% and 85%, was missed. For the 270 with a ligand that we class, like this one, as binding by one donor, the mean error was +6.9, with a standard deviation of 5.1. For the 47 with this case's charges, the mean error was +7.4, with a standard deviation of 4.2. Too few have this ion or this ligand to give an error for those.", "log₁₀ K of binding": {"ωB97M-V": 19.9, "PBE0-D3(BJ)": 23.0, "r²SCAN-D4": 23.9, "LC-ωPBE-D3(BJ)": 22.5, "CCSD(T)": 22.3}, "agreement": "The 5 methods agree in sign, and span 4.0, or 20% of ωB97M-V's value. They share the structures and the model of the water, whose errors aren't in that spread.", "in_another_continuum": {"ωB97M-V in C-PCM": 23.3}}], "free_energy's_parts_kJ_per_mol": {"ωB97M-V energy in a vacuum": -553.8, "ωB97M-V SMD solvation": 427.5, "B3LYP-D4 nuclear motion, with spin and symmetry": 12.9, "total with no outer waters": -113.4, "ωB97M-V change to the model with outer waters": 41.3, "total with 12 outer waters": -72.1}, "species": [{"species": "[Au(H₂O)₂]⁺", "spin": "singlet", "coordination_number": 2, "shape": "linear", "bonds_to_the_centre": [{"donor": "H₂O", "B3LYP-D4_lengths_Å": [2.071, 2.071], "ωB97M-V_bond_orders": [0.32, 0.32]}], "ωB97M-V_charges_e": {"Au": 0.61, "H₂O, on average": 0.2}, "most_positive_proton": {"on": "O", "ωB97M-V_charge_e": 0.456, "B3LYP-D4_bond_length_Å": 0.975}, "ωB97M-V_levels_eV": {"highest filled": -10.307, "lowest empty": 0.31}, "ωB97M-V_dipole_D": 3.7, "ωB97M-V_SMD_solvation_energy_kJ_per_mol": -307.2, "CCSD_T1_diagnostic": 0.0131, "B3LYP-D4_zero_point_energy_kJ_per_mol": 132.3, "B3LYP-D4_symmetric_stretch_of_the_bonds_to_the_centre_cm⁻¹": 413, "symmetry_number": 2, "searched": {"relaxations by the learned potential": 264, "constitutions ranked by DFT": 5, "forms that DFT began to relax": 6}, "its_clusters_with_outer_waters": [{"hydrogen_bonds_given_to_the_outer_waters": 4, "hydrogen_bonds_taken_from_them": 1, "ωB97M-V_charge_on_them_e": 0.39, "B3LYP-D4_bonds_to_the_centre_Å": {"H₂O": [2.047, 2.049]}, "ωB97M-V_chemical_potential_less_that_with_no_outer_waters_kJ_per_mol": -19.6}, {"hydrogen_bonds_given_to_the_outer_waters": 4, "hydrogen_bonds_taken_from_them": 0, "ωB97M-V_charge_on_them_e": 0.42, "B3LYP-D4_bonds_to_the_centre_Å": {"H₂O": [2.046, 2.055]}, "ωB97M-V_chemical_potential_less_that_with_no_outer_waters_kJ_per_mol": -24.2}, {"hydrogen_bonds_given_to_the_outer_waters": 4, "hydrogen_bonds_taken_from_them": 0, "ωB97M-V_charge_on_them_e": 0.4, "B3LYP-D4_bonds_to_the_centre_Å": {"H₂O": [2.044, 2.048]}, "ωB97M-V_chemical_potential_less_that_with_no_outer_waters_kJ_per_mol": -22.8}]}, {"species": "C₂H₂N₃⁻", "spin": "singlet", "ωB97M-V_most_negative_donor's_charge_e": -0.59, "ωB97M-V_levels_eV": {"highest filled": -8.718, "lowest empty": 1.542}, "ωB97M-V_dipole_D": 2.23, "ωB97M-V_SMD_solvation_energy_kJ_per_mol": -270.0, "CCSD_T1_diagnostic": 0.0133, "B3LYP-D4_zero_point_energy_kJ_per_mol": 122.0, "symmetry_number": 2, "searched": {"relaxations by the learned potential": 132, "constitutions ranked by DFT": 1, "forms that DFT began to relax": 1}, "its_clusters_with_outer_waters": [{"hydrogen_bonds_given_to_the_outer_waters": 0, "hydrogen_bonds_taken_from_them": 5, "ωB97M-V_charge_on_them_e": -0.41, "ωB97M-V_chemical_potential_less_that_with_no_outer_waters_kJ_per_mol": -3.3}, {"hydrogen_bonds_given_to_the_outer_waters": 0, "hydrogen_bonds_taken_from_them": 5, "ωB97M-V_charge_on_them_e": -0.39, "ωB97M-V_chemical_potential_less_that_with_no_outer_waters_kJ_per_mol": -5.6}, {"hydrogen_bonds_given_to_the_outer_waters": 0, "hydrogen_bonds_taken_from_them": 5, "ωB97M-V_charge_on_them_e": -0.4, "ωB97M-V_chemical_potential_less_that_with_no_outer_waters_kJ_per_mol": -9.1}]}, {"species": "[Au(C₂H₃N₃)(OH)]", "spin": "singlet", "coordination_number": 2, "shape": "linear", "opposite_each_other": ["OH and ring N (like atom 1) of C₂H₃N₃"], "bonds_to_the_centre": [{"donor": "ring N (like atom 1) of C₂H₃N₃", "B3LYP-D4_lengths_Å": [2.027], "ωB97M-V_bond_orders": [0.39]}, {"donor": "OH", "B3LYP-D4_lengths_Å": [2.008], "ωB97M-V_bond_orders": [0.43]}], "ωB97M-V_charges_e": {"Au": 0.47, "C₂H₃N₃": 0.23, "OH": -0.7}, "the_ligands'_movable_protons_are_on": {"ring N (like atom 3)": 1}, "most_positive_proton": {"on": "N", "ωB97M-V_charge_e": 0.392, "B3LYP-D4_bond_length_Å": 1.021}, "ωB97M-V_levels_eV": {"highest filled": -9.507, "lowest empty": 1.092}, "ωB97M-V_dipole_D": 16.19, "ωB97M-V_SMD_solvation_energy_kJ_per_mol": -118.9, "CCSD_T1_diagnostic": 0.0146, "B3LYP-D4_zero_point_energy_kJ_per_mol": 194.7, "symmetry_number": 1, "searched": {"relaxations by the learned potential": 352, "constitutions ranked by DFT": 18, "forms that DFT began to relax": 11}, "other_forms": [{"form": "[Au(C₂H₃N₃)(OH)]", "spin": "singlet", "shape": "linear", "donors": {"ring N (like atom 3) of C₂H₃N₃": 1, "OH": 1}, "the_ligands'_movable_protons_are_on": {"ring N (like atom 1)": 1}, "free_energy_above_it_with_no_outer_waters_kJ_per_mol": {"ωB97M-V": -3.1, "PBE0-D3(BJ)": -3.5, "r²SCAN-D4": -2.0, "LC-ωPBE-D3(BJ)": -3.9}}, {"form": "[Au(C₂H₂N₃)(H₂O)]", "spin": "singlet", "shape": "linear", "donors": {"ring N (like atom 1) of C₂H₂N₃": 1, "H₂O": 1}, "free_energy_above_it_with_no_outer_waters_kJ_per_mol": {"ωB97M-V": 3.9, "PBE0-D3(BJ)": 9.1, "r²SCAN-D4": 12.2, "LC-ωPBE-D3(BJ)": 10.7}}], "B3LYP-D4_harmonic_wavenumbers_cm⁻¹": "65 91 109 218 253 261 533 623 685 693 837 873 898 973 989 1086 1119 1160 1230 1346 1446 1544 1569 3286 3298 3578 3787", "B3LYP-D4_atoms_Å": "Au 0.000 0.000 0.000; C 0.498 -1.649 -2.491; N 1.308 -2.634 -2.928; C 2.135 -2.942 -1.891; N 1.861 -2.189 -0.854; N 0.826 -1.375 -1.240; H -0.285 -1.170 -3.074; H 2.908 -3.707 -1.938; O -0.763 1.404 1.216; H 1.297 -3.060 -3.855; H -1.532 1.017 1.661", "forms_compared_with_outer_waters": {"about": "Each is from its own search, and as DFT left it. Their free energies are by ωB97M-V and the learned potential's vibrations, and are unsure by about 10 kJ/mol. ", "forms": [{"form": "[Au(C₂H₃N₃)(OH)]", "spin": "singlet", "shape": "linear", "donors": {"ring N (like atom 1) of C₂H₃N₃": 1, "OH": 1}, "the_ligands'_movable_protons_are_on": {"ring N (like atom 3)": 1}, "free_energy_kJ_per_mol": 0}, {"form": "[Au(C₂H₃N₃)(OH)]", "spin": "singlet", "shape": "linear", "donors": {"ring N (like atom 3) of C₂H₃N₃": 1, "OH": 1}, "the_ligands'_movable_protons_are_on": {"ring N (like atom 1)": 1}, "free_energy_kJ_per_mol": 6}]}, "its_clusters_with_outer_waters": [{"hydrogen_bonds_given_to_the_outer_waters": 2, "hydrogen_bonds_taken_from_them": 3, "ωB97M-V_charge_on_them_e": -0.15, "B3LYP-D4_bonds_to_the_centre_Å": {"ring N (like atom 1) of C₂H₃N₃": [2.022], "OH": [2.02]}, "ωB97M-V_chemical_potential_less_that_with_no_outer_waters_kJ_per_mol": 4.1}], "the_first_cluster's_B3LYP-D4_atoms_Å": "Au 0.000 0.000 0.000; C 0.243 -2.307 -1.922; N 0.868 -2.652 -3.063; C 1.637 -1.590 -3.412; N 1.502 -0.625 -2.531; N 0.618 -1.082 -1.592; H -0.456 -2.935 -1.372; H 2.270 -1.554 -4.297; O -0.690 1.073 1.567; H 0.731 -3.566 -3.558; H -0.095 0.898 2.330; O 3.177 0.642 1.656; H 2.956 1.445 1.115; H 2.909 -0.104 1.098; O -2.258 -5.106 -2.846; H -2.278 -4.632 -1.975; H -2.936 -4.673 -3.386; O -2.257 -3.865 -0.403; H -2.667 -2.962 -0.383; H -2.752 -4.385 0.247; O 2.469 1.992 -2.406; H 1.861 2.521 -2.944; H 2.125 1.063 -2.470; O 0.040 3.576 1.034; H -0.305 2.653 1.222; H -0.521 3.918 0.322; O 1.236 0.714 3.610; H 1.976 0.653 2.954; H 1.214 -0.152 4.044; O -3.323 -1.350 -0.456; H -2.732 -0.861 -1.051; H -3.258 -0.862 0.406; O 0.183 -5.129 -3.999; H 0.094 -5.330 -4.943; H -0.739 -5.146 -3.621; O -3.087 -0.019 1.923; H -2.197 0.438 1.838; H -3.734 0.694 2.031; O 2.552 2.859 0.191; H 2.482 2.560 -0.751; H 1.642 3.151 0.451; O 4.436 4.831 0.514; H 4.068 5.639 0.127; H 3.736 4.147 0.379; O 2.004 -6.587 -2.490; H 1.334 -6.130 -3.048; H 1.724 -7.514 -2.480"}], "run_times": ["a search by a learned potential (OrbMol-v2, with a cheap continuum), with single points by B3LYP-D4 in C-PCM water in PySCF, 4 runs (3 to 14 atoms): 18 to 141 s each on 8 vCPUs (AMD EPYC).", "relaxation of the likeliest forms by B3LYP-D4 in C-PCM water, in PySCF, 5 runs (3 to 11 atoms): 17 to 229 s each on 4 vCPUs (AMD EPYC).", "a search by a learned potential (OrbMol-v2, with a cheap continuum), with single points and forces by B3LYP-D4 in C-PCM water in PySCF, 2 runs (10 to 17 atoms): 76 to 216 s each on 8 vCPUs (AMD EPYC).", "vibrations by B3LYP-D4 in C-PCM water, in PySCF, 6 runs (3 to 11 atoms): 5 to 455 s each on 4 vCPUs (AMD EPYC).", "def2-TZVPD single points in PySCF, in four functionals in SMD water, and in ωB97M-V also in C-PCM and a vacuum, 8 runs (3 to 11 atoms): 11 to 258 s each on 4 vCPUs (AMD EPYC, Intel Xeon).", "a search for forms with more bound waters by a learned potential (OrbMol-v2, with a cheap continuum), with single points by B3LYP-D4 in C-PCM water in PySCF, 2 runs (10 to 14 atoms): 23 to 32 s each on 8 vCPUs (Intel Xeon).", "a search of outer waters by a learned potential (OrbMol-v2, with a cheap continuum), 8 runs (43 to 47 atoms): 448 to 1,168 s each on 32 vCPUs (AMD EPYC, Intel Xeon).", "relaxation with outer waters by B3LYP-D4 in C-PCM water, in PySCF, 8 runs (43 to 47 atoms): 338 to 803 s each on 16 vCPUs (AMD EPYC, Intel Xeon).", "vibrations with outer waters by B3LYP-D4 in C-PCM water, in PySCF, 8 runs (43 to 47 atoms): 1,155 to 1,382 s each on 32 vCPUs (AMD EPYC, Intel Xeon).", "def2-TZVPD single points in PySCF, in three functionals in SMD water, 3 runs (43 atoms): 1,108 to 1,358 s each on 8 vCPUs (AMD EPYC, Intel Xeon).", "def2-TZVPD single points in PySCF, in three functionals in SMD water, 5 runs (43 to 47 atoms): 516 to 901 s each on 16 vCPUs (AMD EPYC).", "relaxation of the likeliest forms by B3LYP-D4 in C-PCM water, in PySCF (14 atoms): 150 s on 8 vCPUs (Intel Xeon)."]}